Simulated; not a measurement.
{"formula": "TmZn", "space_group": "Pm-3m", "property": "orbital make-up of the electronic states", "method": {"name": "r²SCAN, with Löwdin's projections of the states", "program": "our DFT code", "known_error": "In our tests on 61 crystals, our DFT code and VASP agreed within 0.05 eV on a centre and 1 point on a share nine times in ten, but another choice of orbitals often changes a share by 10 to 60% of itself, and typically moves a centre by 0.1 eV, or by 0.3 for an early metal's d and 0.7 for a metal's p."}, "notes": ["Our DFT code projects the states on free atoms' orbitals, made orthogonal by Löwdin's method, and our own script averages over energy, so counts and shares are approximate.", "A shell's centre is the mean energy of the middle 80% of its filled states, over all its element's atoms, and its marks are the means around their 10% and 90% points. Its count includes its share of the bonds, so a formally empty shell has one too.", "In our tests against measurement (in arXiv:1505.05245 and arXiv:2007.11150), r²SCAN put the d states of Zn and Cd 1.6 to 3.2 eV too high.", "Energies are from the Fermi level, and states are counted down to −17 eV. A shell may have gaps between its marks, so its centre is a mean and needn't be a level. Weight in a distant band can pull a mark far out, and the centre too.", "Densities of states are of both spins, and are converged to about 5%, except beside narrow peaks and in dips. Those at the Fermi level are averaged over about 0.1 eV, so beside a steep edge they take in its tail.", "The rest of the states lies in shells that aren't named, such as most elements' outer s, or in no orbital, as between the atoms. Most metals' empty p shells aren't projected on, so their neighbours' counts and shares take in part of that weight.", "The d shell of Tm is wide enough to take in part of the neighbours' states, so its weight in the filled states and at the Fermi level can be too high.", "The remaining notes are on the crystal's structure and ground state.", "Tm is calculated as trivalent, with its 4f electrons held in the core, so their moment and levels are left out. Its PAW file is pslibrary's, regenerated with an added f projector that was set by agreement with VASP."], "values": {"filled_shells": {"Tm 5d": {"electrons_per_atom": 2.6, "centre_eV": -1.96, "lower_mark_eV": -5.1, "upper_mark_eV": -0.3}, "Zn 3d": {"electrons_per_atom": 9.9, "centre_eV": -7.29, "lower_mark_eV": -7.4, "upper_mark_eV": -7.2}}, "states_at_the_fermi_level_per_eV_per_atom": 0.74, "mean_states_per_eV_per_atom_in_ranges_from_the_fermi_level": {"−1.5 to 0 eV": 0.58, "−0.3 to 0 eV": 0.67, "0 to 0.3 eV": 0.8, "0 to 1.5 eV": 0.56}, "shares_at_the_fermi_level_percent": {"Tm 5d": 77, "Zn 3d": 1, "the rest": 21}, "states_at_the_fermi_level_per_eV_per_atom_of_its_element": {"Tm 5d": 1.14, "Zn 3d": 0.021}}, "structure": {"cell": {"a": 3.49}, "sites": [["Tm", "1a", 0, 0, 0], ["Zn", "1b", 0.5, 0.5, 0.5]], "relaxed_in": "r²SCAN", "starting_structure": "a measured one from the Crystallography Open Database"}, "ground_state": {"method": "r²SCAN", "program": "our DFT code", "energy_above_hull_meV_per_atom": 0, "magnetic_order_without_4f_moments": "none"}, "notes_on_the_results": {"notes": ["Within 1.5 eV of the Fermi level the density of states, per eV and atom and averaged over about 0.1 eV, is highest (0.99) at the upper end of that range. Within 1.5 eV of the Fermi level it is lowest (0.17) at +1.00 eV."]}, "run_times": {"this_property": ["Our DFT code, r²SCAN single point with density of states (2 atoms, 10×10×10 k-mesh, 19×19×19 k-mesh for the density of states): 6 s on 4 vCPUs (AMD EPYC)."]}}